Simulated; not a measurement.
{"material": "amorphous Sb₄₄Te₅₆", "nominal_atomic_percent": {"Sb": 44.0, "Te": 56.0}, "how_its_cells_were_made": "A learned potential (a NEP) cooled 6 melts of about 100 atoms (starting temperature 1200 K) at 0.7 to 6.3 K/ps, under 0.3 GPa, and another, PET-MAD, annealed them. VASP, in r²SCAN+rVV10 without spin, then relaxed each glass's atoms and volume at 0 K. The melts were cooled under a load, which was chosen to bring six trial glasses near their measured densities. So fast a quench leaves more disorder than a real glass has, and the composition may really crystallise or unmix.", "cell": "Number 6 of 6. One cell's values scatter about the glass's.", "atoms_in_the_cell": {"Sb": 44, "Te": 56}, "structure": {"method": "A learned potential's quench, last relaxed in r²SCAN+rVV10 by our DFT code.", "cubic_cell_side_angstrom": 15.211, "positions_angstrom": {"Sb": [[4.11, 3.89, 13.24], [5.0, 8.39, 2.82], [6.13, 10.1, 0.64], [9.71, 1.15, 7.13], [7.26, 12.99, 3.22], [0.33, 1.5, 9.87], [1.68, 12.08, 0.62], [1.42, 1.53, 5.69], [7.14, 9.69, 12.05], [5.9, 2.09, 11.8], [1.44, 14.37, 11.15], [0.1, 10.69, 8.13], [6.15, 11.32, 8.84], [2.88, 11.69, 13.22], [4.61, 13.89, 14.07], [14.01, 8.79, 15.21], [4.6, 10.38, 4.95], [5.56, 2.05, 1.49], [9.34, 7.56, 6.52], [10.56, 6.06, 11.58], [2.79, 6.02, 4.71], [11.77, 13.7, 13.49], [5.43, 2.45, 5.88], [11.6, 2.59, 8.85], [7.86, 4.61, 8.17], [10.91, 6.08, 0.73], [13.63, 8.41, 11.17], [8.05, 13.55, 11.13], [12.82, 12.29, 1.93], [1.98, 5.32, 7.45], [13.63, 3.97, 4.17], [8.2, 4.24, 3.52], [6.03, 9.0, 7.15], [11.18, 10.72, 8.53], [8.71, 14.17, 0.98], [0.96, 5.8, 13.18], [12.77, 3.15, 13.36], [4.04, 14.43, 7.59], [1.36, 3.56, 1.43], [0.16, 9.79, 3.79], [12.94, 13.76, 6.16], [13.42, 7.32, 6.47], [10.66, 0.31, 2.66], [5.58, 6.11, 10.08]], "Te": [[10.59, 3.61, 2.11], [9.21, 10.41, 6.47], [9.45, 3.59, 10.57], [10.02, 3.9, 6.37], [6.67, 13.44, 7.04], [12.64, 0.16, 0.45], [2.75, 5.96, 0.15], [14.59, 4.29, 6.97], [14.35, 11.56, 14.59], [14.76, 1.61, 3.08], [12.44, 9.5, 2.34], [4.06, 8.35, 9.15], [0.84, 8.56, 12.61], [0.04, 12.62, 3.67], [12.29, 1.33, 5.82], [13.32, 5.01, 11.27], [11.26, 13.56, 8.42], [7.73, 8.02, 3.59], [4.35, 14.99, 11.2], [0.34, 14.89, 13.68], [13.86, 11.23, 10.57], [6.03, 5.94, 12.84], [6.99, 12.48, 13.56], [12.94, 0.84, 10.8], [6.22, 4.79, 1.43], [11.23, 6.91, 4.55], [4.32, 9.31, 13.69], [1.91, 9.41, 1.49], [4.83, 12.92, 1.82], [10.86, 13.11, 4.21], [9.65, 11.2, 11.31], [6.98, 1.34, 14.32], [6.88, 1.98, 8.39], [0.29, 7.95, 8.71], [11.45, 7.28, 8.49], [9.75, 4.63, 13.87], [0.52, 14.73, 7.8], [3.02, 1.47, 0.41], [3.11, 2.72, 7.83], [13.11, 10.39, 6.26], [7.81, 1.46, 4.06], [0.18, 6.12, 3.4], [5.85, 5.25, 5.91], [0.38, 2.49, 13.48], [2.2, 9.23, 5.8], [8.12, 8.53, 14.44], [10.28, 11.99, 15.21], [8.68, 10.49, 2.6], [13.53, 5.11, 0.24], [3.28, 14.77, 4.86], [8.06, 7.65, 10.06], [3.12, 3.36, 3.76], [11.74, 8.76, 13.47], [3.4, 11.94, 8.84], [9.78, 0.17, 12.38], [2.64, 4.85, 11.01]]}}, "density": {"method": "The volume that VASP's r²SCAN+rVV10 gave after the learned potential's quench.", "known_error": "It was about 4% under the measured density in 32 chalcogenide glasses and films.", "g_per_cm3": 5.9}, "thermal_conductivity": {"method": "Calculated by the harmonic theory of Allen and Feldman, in r²SCAN+rVV10 without spin, by our plane-wave PAW DFT code. That relaxed the cell's atoms again at its volume, to 0.003 eV/Å, and found its force constants by perturbation theory, at 300 eV and Γ. They were interpolated to 4×4×4 wavevectors, with the long-ranged forces of the Born charges. A mode's diffusivity sums its couplings to the others by the heat flux, and we gave that sum's delta function a Gaussian's standard deviation of 0.26 meV, which is four spacings of the lower half of the modes. The modes have Bose–Einstein statistics, and the structure is frozen at every temperature. Anharmonicity, the long free paths of sound waves, any electrons' heat and a film's interfaces are left out.", "known_error": "It usually reads low, and it failed its check on changes. For about 35 chalcogenide glasses and films at room temperature, it gave a median of about 0.75 of the measured value, and 0.6 to 1.15 for eight in ten. Most bulk selenides read about 0.7, as did Ge₂Sb₂Te₅, the best-measured film, while one laboratory's films and two Te-rich glasses mostly read high. It followed the changes among bulk Ge–Ga–Se glasses, but among like tellurides it did worse than assuming none. Other temperatures are unchecked, and many such glasses soften or crystallise below 600 K.", "at_300_k_w_per_m_k": 0.151, "along_x_y_and_z_at_300_k_w_per_m_k": [0.163, 0.13, 0.159], "by_temperature_w_per_m_k": {"100 K": 0.141, "150 K": 0.147, "200 K": 0.149, "250 K": 0.15, "300 K": 0.151, "400 K": 0.151, "500 K": 0.152, "600 K": 0.152}}, "dielectric_response": {"method": "Perturbation theory in r²SCAN+rVV10 by our DFT code, on one shifted k-point, with the ions' part from the harmonic modes at Γ. One soft mode can dominate that part in a cell.", "known_error": "These weren't checked against measurements, and defect levels in a quenched cell's gap can inflate them. In 99 chalcogenide cells the electronic constant was a median 6% above that of a method in VASP, and the static one 9%. In this cell, the program warned that the k-points may be too few for this response.", "electronic_dielectric_constant": 20.7, "static_dielectric_constant": 44.0, "mean_born_charges_e": {"Sb": 2.9, "Te": -2.28}}, "notes_on_the_results": {"remarks": ["5 of the 6 melts showed Bragg peaks at first, and ended amorphous only when cooled again, faster."]}, "run_times": ["r²SCAN+rVV10 relaxation, perturbation theory with a field and Allen–Feldman sums in our DFT code (100 atoms): 3,497 s on 16 vCPUs (AMD EPYC)."]}